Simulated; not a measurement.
{"formula": "Bi14O16(SeO4)5", "space_group": "C2", "property": "point defect", "of": {"defect": "Zr on Bi's site", "site": ["Bi", "4c", 0.0262, 0.0028, 0.3217]}, "method": {"name": "r²SCAN supercell at one k-point, searched from several starting structures in PBEsol, corrected for its size, and set against HSE06's band edges", "program": "VASP 6.6.1, with our DFT code for the band edges and the permittivity, and pydefect 0.10.1 for the correction", "known_error": "Twenty donors' levels were 0.15 eV from measured ones on average, but the seven deeper than 0.1 eV were 0.4 off and the worst 1.4; formation energies were 0.5 eV off for Schottky and Frenkel pairs, nearly all in halides, and a like calculation of neutral oxygen vacancies was 0.8 eV off."}, "notes": ["Where Zr has a partly filled d or f shell, its levels are less sure, since r²SCAN misplaces such a shell.", "Only the nearest neighbours are listed, so longer bonds may be left out. In such a compound of Bi, HSE06's gap may be too wide as well as too narrow, and the levels' depths err with it. The edges' error also passes into the formation energies of charged states, and of those with a shallow or localised carrier.", "The remaining notes are on the crystal's structure and ground state.", "With spin–orbit coupling a gap in r²SCAN is usually too narrow, so it needn't be nearer the real one than the gap without."], "caution": "Some of these results are doubtful; see the notes after them.", "values": {"host_band_gap_eV": 3.86, "stable_charges": [1, -1], "transition_levels": [{"charges": "+1/-1", "above_valence_band_eV": 2.05, "below_conduction_band_eV": 1.81}], "formation_energy_with_fermi_level_at_valence_band_top_eV": {"+1": -0.67, "0": 1.88, "-1": 3.42}, "formation_energy_with_fermi_level_in_mid_gap_eV": 1.26, "growth_for_these_energies": {"chemical_potentials_from_elements_at_0_K_eV": {"Zr": -10.65, "Bi": -3.06}, "in_equilibrium_with": ["solid Bi₁₀O₁₂(SeO₄)₃ (structure by analogy)", "solid ZrO₂ from the Materials Project", "solid Bi₂O₂(SeO₃) from the Materials Project"]}}, "structure": {"cell": {"a": 35.095, "b": 5.72, "c": 8.316, "beta": 101.44}, "sites": [["Bi", "4c", 0.0262, 0.0028, 0.3217], ["Bi", "4c", 0.0513, 0.499, 0.6129], ["Bi", "4c", 0.1021, 0.4945, 0.2621], ["Bi", "4c", 0.1314, 0.9895, 0.5538], ["Bi", "4c", 0.1788, 0.0031, 0.2172], ["Bi", "4c", 0.2107, 0.5707, 0.5323], ["Bi", "4c", 0.2441, 0, 0.8178], ["Se", "2a", 0, 0.4949, 0], ["Se", "4c", 0.0796, 0.0038, 0.938], ["Se", "4c", 0.1682, 0.5238, 0.893], ["O", "2b", 0, 0.2317, 0.5], ["O", "2b", 0, 0.7249, 0.5], ["O", "4c", 0.0132, 0.3366, 0.8538], ["O", "4c", 0.0356, 0.6575, 0.1016], ["O", "4c", 0.0443, 0.8658, 0.8116], ["O", "4c", 0.0669, 0.1319, 0.0991], ["O", "4c", 0.0732, 0.2731, 0.4307], ["O", "4c", 0.0778, 0.7592, 0.4444], ["O", "4c", 0.0967, 0.1939, 0.823], ["O", "4c", 0.1139, 0.8183, 0.0203], ["O", "4c", 0.1344, 0.5819, 0.7304], ["O", "4c", 0.1479, 0.2227, 0.3695], ["O", "4c", 0.1519, 0.7395, 0.3828], ["O", "4c", 0.1575, 0.4089, 0.0602], ["O", "4c", 0.1938, 0.7643, 0.9525], ["O", "4c", 0.1997, 0.9244, 0.6181], ["O", "4c", 0.1992, 0.3426, 0.8296], ["O", "4c", 0.2295, 0.7376, 0.3308], ["O", "4c", 0.232, 0.2197, 0.3066]], "relaxed_in": "r²SCAN", "starting_structure": "a guess, made by putting other elements into another crystal's structure, and relaxing or resizing it with learned potentials"}, "ground_state": {"method": "r²SCAN", "program": "our DFT code", "energy_above_hull_meV_per_atom": 0, "magnetic_order": "none"}, "notes_on_the_results": {"notes": ["Charges from +1 to −1 were calculated, in a supercell of 110 atoms whose images lie 10.1 Å apart. There, at one mean-value k-point, away from Γ, VASP relaxed 14 defect structures with PBEsol, and then, with r²SCAN, the best at each charge that the defect held. A relaxation stops, often at its first step in the second functional, once it is predicted to gain under 4 meV more in the first or 8 meV in the second, and that gain is counted. One that runs out of steps may have up to 50 meV left. The size correction (after Kumagai and Oba) uses a static permittivity of 22 to 47 by axis. Of three sites it is on the one that is lowest at a charge of +1, by 0.02 and 0.04 eV in PBEsol. Its other charges were started only there, and on another site its levels may differ. Of the seven sites that Bi has, only three were calculated.", "Aligned by the mean electrostatic potential, HSE06's valence-band top lies 0.54 eV below r²SCAN's, and its conduction-band bottom 0.29 eV above r²SCAN's, whose gap is 3.03 eV with the supercell's settings. These values leave out spin–orbit coupling, which narrows the ground state's gap by 0.38 eV. Unless it is said below, a deep level stays put while those edges move, so its depth changes by that edge's shift.", "The level (+1/−1) takes more than one electron at once (negative U), and there the charge 0 lies 0.51 eV higher.", "At a charge of +1, it has 8 O at 2.12 to 2.76 Å, where Bi had 8 O at 2.30 to 2.76 Å. At a charge of −1, it has 8 O at 2.08 to 2.87 Å, where Bi had 8 O at 2.30 to 2.76 Å, and one O atom has moved 1.3 Å away from the defect's site.", "By these energies the crystal can't form from O₂ at 1000 K and 1 bar (−1.10 eV for O), so the growth that needs the least of that gas is taken, whether or not it is the best.", "With the Fermi level less than 0.67 eV above the valence-band top, or less than 0.44 eV below the conduction-band bottom, its energy is below zero, so it would form until it had pushed the Fermi level back.", "The remaining notes are on the crystal's structure and ground state.", "The ground state's band edges weren't searched for again with spin–orbit coupling, so its gap with that may be too wide.", "Without spin–orbit coupling, a wide gap in r²SCAN of an oxide of Bi is typically within about 10% of the measured edge of absorption."]}, "run_times": {"this_property": ["Our DFT code, r²SCAN single point (55 atoms, 60 k-points): 39 s on 16 vCPUs (AMD EPYC).", "Our DFT code, HSE06 single point with band energies (55 atoms, 15 k-points, bands at 3 k-points): 7.6 min on 32 vCPUs (AMD EPYC).", "Our DFT code, r²SCAN single point with band energies (55 atoms, 25 k-points, bands at 4 k-points): 28 s on 16 vCPUs (AMD EPYC).", "Our DFT code, r²SCAN DFPT Γ-point phonons, permittivity and Born charges with their ground state (55 atoms, 15 k-points, further k-points of its own for the field's response): 10 min on 16 vCPUs (AMD EPYC).", "Our DFT code, r²SCAN DFPT Γ-point phonons with their ground state (55 atoms, 60 k-points): 51 min on 16 vCPUs (AMD EPYC).", "pydefect, finite-size charge corrections, 13 runs: 2 to 4 s each on 4 vCPUs, summing to 36 s.", "Its runs, timed or not, include those on the perfect crystal, and any on an element, but not those behind its hull of competing phases."]}}